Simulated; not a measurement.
{"formula": "Y2Au2Zn3", "space_group": "C2/m", "property": "Mössbauer parameters", "of": {"nucleus": "197Au"}, "method": {"name": "r²SCAN", "program": "dft", "known_error": "Those of linear gold(I) were 11 to 38% too small, and those of square-planar gold(III) up to 1.9 mm/s off, most of all where the measured one is near zero."}, "notes": ["Spin–orbit coupling is left out, which can move the gradients at and beside Au. In our tests it moved some heavy elements' by next to nothing, and Bi's in Bi₂Se₃ by over half.", "The line was fitted to shifts from −1.47 to +2.45 mm/s, so one outside that range may be further off."], "values": {"sites": {"Au": {"isomer_shift_mm_per_s": null, "quadrupole_splitting_mm_per_s": 1.61, "Vzz_1e21_V_per_m2": 14.5, "asymmetry": 0.55, "Vzz_axis": "towards a neighbouring Zn"}}}, "structure": {"cell": {"a": 9.913, "b": 4.485, "c": 6.551, "beta": 110.11}, "sites": [["Y", "4i", 0.3528, 0, 0.232], ["Au", "4i", 0.3458, 0, 0.7677], ["Zn", "2a", 0, 0, 0], ["Zn", "4i", 0.0988, 0, 0.4206]], "relaxed_in": "r²SCAN", "starting_structure": "a calculated one from the Alexandria database"}, "ground_state": {"method": "r²SCAN", "program": "dft", "energy_above_hull_meV_per_atom": 30, "magnetic_order": "none"}, "notes_on_the_results": {"notes": ["The parameters are for atoms at rest. Velocities are for the γ ray of 77.3 keV. The splitting has the sign of eQVzz, for the ground level's tabulated quadrupole moment Q of +547 mb (Stone, IAEA, INDC(NDS)-0833, 2021).", "At Au the isomer shift comes out as +5.36 mm/s.", "By Löwdin's projections in the DFT code, Au's d orbitals hold 9.64 electrons, and dxy + dx²−y² − (dxz + dyz)/2 − dz² is −0.02, with z along the axis of Vzz. These counts move charge from anions to cations, so they compare only between sites with like neighbours, and to about 0.03 electron. A positive imbalance makes Vzz more positive, but uneven p orbitals, which aren't counted, often outweigh it.", "The isomer shift is against a source in Pt, from the density at the nucleus by a straight line that is fitted to the measured shifts of 12 sites. It misses those by nearly a fifth of their range, so the shift isn't given as a value."]}, "run_times": {"this_property": ["r²SCAN single point with electric field gradients (7 atoms, 3,159 k-points): 45 s on 16 vCPUs (Intel Xeon).", "r²SCAN single point with electric field gradients on a coarser k-mesh as a check (7 atoms, 1,470 k-points): 78 s on 4 vCPUs (Intel Xeon).", "r²SCAN single point (7 atoms, 784 k-points): 16 s on 16 vCPUs (AMD EPYC).", "Together these used 21 vCPU-minutes."]}}